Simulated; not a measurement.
{"formula": "TlAgCrCl6", "space_group": "C2", "property": "band gap", "method": {"name": "HSE06, without phonons or spin–orbit coupling, but for the values that name the coupling", "program": "dft", "known_error": "In our tests on 44 magnetic insulators of 3d metals, HSE06 missed the measured gap, mostly an edge of absorption, by 0.7 eV on average, and was usually too wide."}, "notes": ["Whether the gap is direct is judged in the zone of the magnetic cell, which is twice as large as the crystal's primitive cell and folds its bands.", "HSE06 can hold up moments and open a false gap in a compound that is really a metal, as many with one d electron or a mixed valence are.", "That is with the moments along c, and is only an estimate, since a magnet's band edges may be other states in the two methods.", "The remaining notes are on the crystal's structure and ground state.", "r²SCAN+U+rVV10 can choose the wrong magnetic order, or give one to a crystal that really has none."], "structure": {"cell": {"a": 6.737, "b": 10.8, "c": 6.655, "beta": 93.23}, "sites": [["Tl", "2a", 0, 0, 0], ["Ag", "2b", 0, 0.6782, 0.5], ["Cr", "2b", 0, 0.34, 0.5], ["Cl", "4c", 0.1263, 0.5038, 0.7132], ["Cl", "4c", 0.1508, 0.1997, 0.7236], ["Cl", "4c", 0.209, 0.8373, 0.6838]], "relaxed_in": "r²SCAN+U+rVV10 (U = 1 eV on Cr)", "starting_structure": "a calculated one from the Alexandria database"}, "values": {"band_gap_eV": 1.01, "gap_type": "indirect", "least_direct_gap_eV": 1.05, "band_gap_with_spin_orbit_eV": 1.0, "sizes_of_the_largest_moments_within_atomic_spheres_μB": {"Cr": 2.74, "Ag": 0.4, "Cl": 0.12}}, "ground_state": {"method": "r²SCAN+U+rVV10", "program": "dft", "energy_above_hull_meV_per_atom": 79, "band_gap_eV": 0.34, "band_gap_with_spin_orbit_eV": 0.33, "magnetic_order": "antiferromagnetic"}, "notes_on_the_results": {"notes": ["The gap with spin–orbit coupling is HSE06's, less the 0.01 eV that the coupling takes from the gap in r²SCAN+U+rVV10 on this structure.", "The coupling changes the ground state's gap by at most a third, and on average narrows its direct gaps by under a third of the least one, so the bands are taken not to be inverted by it."]}, "run_times": {"this_property": ["HSE06 single point with band energies (18 atoms, 18 k-points, bands at 7 k-points, spin-polarised): 2.1 min on 16 vCPUs (Intel Xeon)."]}}